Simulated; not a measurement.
{"formula": "MgHf2TiN4", "space_group": "Imma", "property": "optical response and colour of a metal", "method": {"name": "r²SCAN", "program": "dft", "known_error": "In our tests on 21 metals, its reflectance near 633 nm missed the measured one by 4 percentage points in the median, but by 19 to 28 in copper, TiN and AuAl₂, and in an earlier test by 38 in VN."}, "notes": ["The spectrum is that of independent particles, without local fields or spin–orbit coupling. The free electrons' damping isn't calculated, but taken as 0.1 eV. The transitions between bands are smeared by 0.1 eV, and their lifetimes, which would smooth peaks and dips, are left out.", "A reflectance is a flat surface's at normal incidence, and the colour is that of its mirror reflection in daylight. They and ε are means over polarisations. The film is free-standing and has that mean ε, and the sunlight is AM1.5G. The sphere is far smaller than the wavelength, and a value for a range is a mean over photon energy. The dip is the lowest clear local minimum from 390 to 750 nm, and its place is only rough.", "The lowest plasmon is taken as the first energy at which ε₁ rises through zero with an ε₂ under 2, or under 5 if that zero is sharp. The strongest peak of energy loss can lie far higher. Over 8 eV ε₁ often grazes zero, so the plasmon can be many eV wide, and another zero could have counted. Its energy hasn't been tested against measurement."], "values": {"unscreened_plasma_energy_of_free_electrons_eV": 5.2, "least_unscreened_plasma_energy_over_polarisations_eV": 5.0, "polarisation_of_plasmon_and_onset": "none, as they are those of the mean ε", "lowest_plasmon_eV": 14.56, "interband_onset_eV": null, "reflectance_percent": {"450 nm": 17, "550 nm": 16, "633 nm": 45, "650 nm": 49}, "permittivity_at_633_nm": {"ε1": -1.3, "ε2": 2.5}, "dip_in_reflectance": {"wavelength_nm": 520, "reflectance_percent": 13}, "interband_ε2": {"0.5 eV": 7.3, "0.75 eV": 20, "1 eV": 8.1, "1.25 eV": 4.2, "1.5 eV": 2.6, "2 eV": 2.1, "3 eV": 3.4, "5 eV": 4.8}, "plasmonic_quality_−ε1/ε2_at_633_nm": 0.54, "colour_CIELAB": {"L*": 53, "a*": 29, "b*": 9, "C*": 31}, "sunlight_absorbed_by_an_opaque_piece_percent": 44, "daylight_through_a_10_nm_film_percent": 77, "width_of_hyperbolic_range_eV": 0.0, "absorption_of_a_small_sphere_in_water_um2_per_um3": {"400 to 700 nm": 26, "700 to 1350 nm": 15}, "mean_interband_ε2_from_800_to_2500_nm": 8.5}, "structure": {"cell": {"a": 6.249, "b": 6.255, "c": 8.831}, "sites": [["Mg", "4a", 0, 0, 0], ["Hf", "4b", 0, 0, 0.5], ["Hf", "4c", 0.25, 0.25, 0.25], ["Ti", "4d", 0.25, 0.25, 0.75], ["N", "8h", 0, 0.0041, 0.751], ["N", "8i", 0.2479, 0.25, 0.5023]], "relaxed_in": "r²SCAN", "starting_structure": "a calculated one from the Alexandria database"}, "ground_state": {"method": "r²SCAN", "program": "dft", "energy_above_hull_meV_per_atom": 51, "magnetic_order": "none"}, "notes_on_the_results": {"notes": ["The free electrons' plasma energy is 5.20 eV (5.3 along a, 5.0 along b and 5.3 along c). The mean ε₁ first rises through zero at 2.10 eV, but with an ε₂ of 2.6 that is too damped to count as a plasmon. With such a loss a zero counts only if its width is under a fifth of its energy, and this one's width is 0.68 eV. The lowest zero that is sharp, or has little loss, is the plasmon at 14.56 eV. By axis, the lowest plasmons are: 2.12 eV along a, none under 8 eV (a zero at 2.25 eV is too damped) along b and none under 8 eV (a zero at 1.89 eV is too damped) along c.", "Up to 8 eV, the mean ε₂ of the transitions between bands has local peaks of 20 at 0.8 eV, 5.0 at 3.8 eV and 7.2 at 6.0 eV. It is already over 1 at 0.3 eV, the lowest energy that is looked at, so no onset is given. A clear window, in which it stays under 1 just above the plasmon, is looked for only where the plasmon lies under 5 eV.", "At 633 nm, by axis, ε is −1.8 + 1.1i along a, −2.9 + 2.9i along b and 0.64 + 3.5i along c. Depending on the polarisation, it reflects 59% along a, 54% along b and 22% along c, a contrast of 37 points.", "Between 0.5 and 5 eV, a small sphere of it in water absorbs with its most prominent peak at 1.83 eV, where its cross-section for each volume is 81 μm² per μm³ and ε is −3.4 + 1.3i for the polarisation that absorbs most. The sphere's plasmon needs ε₁ near −3.5 and a small ε₂.", "From 1.90 eV to 2.24 eV, ε₁ is negative for one polarisation and positive for another. But to count as hyperbolic it has to be larger in size than ε₂ in both, and no such range is 0.05 eV wide. Within that stretch it comes nearest at 2.08 eV, where ε is −0.40 + 0.98i along a, −1.6 + 2.5i along b and 1.5 + 4.1i along c."]}, "run_times": {"this_property": ["r²SCAN single point with independent-particle optics (16 atoms, 7×7×7 k-mesh, 184 bands, k·p interpolation between the k-points): 2.5 min on 4 vCPUs (AMD EPYC)."]}}